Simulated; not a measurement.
{"formula": "Mn3(PO4)2", "space_group": "P2_1/c", "property": "effective masses", "method": {"name": "r²SCAN+U without spin–orbit coupling or phonons, as the bare bands' conductivity masses, averaged over each edge's carriers at 300 K", "program": "The DFT code and BoltzTraP2 26.3.1"}, "notes": ["A carrier's mass is the harmonic mean over directions.", "The distance to the next band is the least at one k-point, among the states within 0.1 eV of the edge.", "A density-of-states mass is that of one band with both spins which would hold as many carriers.", "The moments are held in their order, which a real crystal may have lost at 300 K. Another order, even of nearly the same energy, can halve or double a heavy mass.", "Values are capped at 50 mₑ. A heavier mass is only rough, and the interpolation's noise can make it far too light.", "These masses can depend strongly on the U, and with the same U two codes differed by a quarter in one of our tests. Real carriers in such a crystal may hop as small polarons, which are left out.", "Coordinates of k are in the reciprocal axes of the conventional cell.", "The remaining notes are on the crystal's structure and ground state.", "In our tests on oxides of divalent Mn or Ni, the gap in r²SCAN with a U was mostly too narrow, by up to 1.8 eV.", "r²SCAN+U can choose the wrong magnetic order, or give one to a crystal that really has none."], "caution": "Some of these results are doubtful; see the notes after them.", "values": {"electron_mass_mₑ": 0.47, "electron_masses_by_direction_mₑ": {"along b": 0.46, "at 11° from c": 0.48, "at 11° from the normal to the bc plane": 0.48}, "electron_density_of_states_mass_mₑ": 0.29, "effective_density_of_conduction_states_at_300_K_per_cm3": 4e+18, "conduction_bottom_at": "Γ", "distance_to_the_next_conduction_band_of_its_spin_eV": 1.2, "distance_to_the_conduction_bottom_of_the_other_spin_eV": 0.31, "hole_mass_mₑ": 3.5, "hole_masses_by_direction_mₑ": {"along b": 1.2, "normal to the ab plane": 21, "along a": "over 50"}, "hole_density_of_states_mass_mₑ": 8.8, "effective_density_of_valence_states_at_300_K_per_cm3": 6.5e+20, "valence_top_at": "near k = (0.16, 0.45, 0.27)", "distance_to_the_next_valence_band_of_its_spin_eV": 0.0, "distance_to_the_valence_top_of_the_other_spin_eV": 0.28}, "structure": {"cell": {"a": 5.254, "b": 6.685, "c": 9.979, "beta": 116.33}, "sites": [["Mn", "2a", 0, 0, 0], ["Mn", "4e", 0.2848, 0.1574, 0.3732], ["P", "4e", 0.3438, 0.6665, 0.3067], ["O", "4e", 0.1319, 0.7089, 0.1434], ["O", "4e", 0.2371, 0.0151, 0.8626], ["O", "4e", 0.3573, 0.1281, 0.1829], ["O", "4e", 0.3679, 0.6562, 0.9108]], "relaxed_in": "r²SCAN+U (U = 1.7 eV on Mn)", "starting_structure": "a measured one from the Crystallography Open Database"}, "ground_state": {"method": "r²SCAN+U", "program": "dft", "energy_above_hull_meV_per_atom": 0, "magnetic_order": "ferrimagnetic", "kind_of_order_is_decided_in_this_method": false}, "notes_on_the_results": {"notes": ["Holes, whose edge lies at a point near k = (0.16, 0.45, 0.27): 1.24 mₑ along b, 20.6 normal to the ab plane and 76 along a, with a harmonic mean of 3.46. Their density-of-states mass, that of one band with both spins which would hold as many carriers as all their valleys do, is 8.77 mₑ. At the edge's own wavevector, the next band of its spin lies 0.05 eV lower. Among the states within 0.1 eV of the edge, that vertical distance falls to zero. The other spin's edge lies about 0.28 eV lower.", "The remaining notes are on the crystal's structure and ground state.", "The magnetic order is undecided, since the lowest states are too close to rank with confidence.", "The gap depends on the order: in r²SCAN+U and on the same k-points, another state, with opposed spins and no net moment, has a gap that is 0.24 eV wider."], "on_the_method": {"known_error": "We have no test on magnets or on bands as narrow as its holes', whose masses depend strongly on the functional and the U, and whose real carriers often hop as small polarons."}}, "run_times": {"this_property": ["r²SCAN+U single point with band energies, 7 runs (26 atoms, 144 k-points, spin-polarised): from 21 s (bands at 1 k-point) to 72 s (bands at 320 k-points) on 16 vCPUs (AMD EPYC), summing to 5.7 min.", "BoltzTraP2, band interpolation and Boltzmann transport (26 atoms, 8 bands, 727 irreducible k-points): 28 s on 4 vCPUs (Intel Xeon).", "Together these used 93 vCPU-minutes."]}}